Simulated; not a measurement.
{"formula": "Gd2W4O15", "space_group": "P2_1/c", "property": "surface energy and band edges", "of": {"face": "(0 1 0)", "termination": "half a plane of O, with O at 0.32 Å, O at 0.87 Å, W at 1.18 Å, O at 2.07 Å, half a plane of O at 2.31 Å and W at 2.63 Å beneath it as cut"}, "method": {"name": "r²SCAN on a slab, with HSE06 for the band edges that are marked so", "program": "dft", "known_error": "Magnets with a gap are untested, and on ten faces of other crystals ionisation energies were on average 0.8 eV too low in r²SCAN and 0.4 eV off in HSE06, and up to 1.7 and 1.1 too low."}, "notes": ["The slab was started in the crystal's magnetic order, and no other was tried at the face.", "The band edges are the crystal's own, and leave out the face's states in the gap.", "The moments are sizes, for each element's outermost atoms, however deep those lie. Each is within a sphere whose radius is about 0.4 of its atom's shortest bond, so a change in that bond at the face changes the value by that alone.", "The cut isn't flat, but goes round some atoms.", "The cut breaks 8.5 Gd–O (2.32 to 2.41 Å) and 2.8 W–O (2.39 Å) bonds per nm², for the two new faces together.", "The slab's atoms weren't shaken in DFT, so any distortion that orders the orbitals at the face may have been missed. In our tests with a U on six faces whose ions have a choice of orbitals, shaking lowered two surface energies, by 12 and 23%.", "The slab is bare and stoichiometric. A learned potential (PET-OMat, with Tb for Gd) chose its cut and starting positions, from which r²SCAN relaxed it, with its middle held. A reconstruction may have been missed.", "The values leave out spin–orbit coupling.", "The remaining notes are on the crystal's structure and ground state.", "In a wide-gap oxide of Ti, V, Nb, Ta, Mo or W, the gap in r²SCAN is typically 0 to 15% below the measured edge of absorption, by our tests.", "r²SCAN can choose the wrong magnetic order, or give one to a crystal that really has none."], "caution": "Some of these results are doubtful; see the notes after them.", "structure": {"cell": {"a": 6.79, "b": 9.753, "c": 10.765, "beta": 105.64}, "sites": [["Gd", "4e", 0.2893, 0.0239, 0.7234], ["W", "4e", 0.1137, 0.0971, 0.1534], ["W", "4e", 0.4172, 0.7456, 0.9887], ["O", "2a", 0, 0, 0], ["O", "4e", 0.0567, 0.03, 0.2919], ["O", "4e", 0.1104, 0.2227, 0.6469], ["O", "4e", 0.2463, 0.6336, 0.3862], ["O", "4e", 0.2833, 0.6546, 0.0824], ["O", "4e", 0.3749, 0.0584, 0.1783], ["O", "4e", 0.3789, 0.1664, 0.9031], ["O", "4e", 0.4837, 0.1296, 0.6049]], "relaxed_in": "r²SCAN", "starting_structure": "a calculated one from the Materials Project", "slab": {"atoms": 126, "thickness_A": 29.3, "surface_cell": {"a": 6.79, "b": 10.76, "gamma": 74.4}}}, "values": {"surface_energy_J_per_m2": 0.58, "ionisation_energy_eV": 9.22, "electron_affinity_eV": 4.82, "ionisation_energy_hse06_eV": 10.03, "electron_affinity_hse06_eV": 4.55, "gap_at_face_eV": 3.97, "filled_surface_states_above_valence_top_eV": 0.43, "tensile_surface_stress_averaged_over_directions_N_per_m": 0.0, "outer_atoms_move_out_from_slab_middle_A": {"O": 0.21}, "moment_within_spheres_of_topmost_atoms_μB": {"Gd": 6.82}, "their_moment_within_spheres_in_the_crystal_μB": {"Gd": 6.87}}, "ground_state": {"method": "r²SCAN", "program": "dft", "energy_above_hull_meV_per_atom": 24, "magnetic_order": "antiferromagnetic", "kind_of_order_is_decided_in_this_method": false}, "notes_on_the_results": {"notes": ["Relaxing forms new W–O bonds of 1.96 Å in place of severed ones.", "It moves O atoms by up to 1.6 Å, so the values are of a face that has rearranged, and may no longer end as it was cut.", "The remaining notes are on the crystal's structure and ground state.", "The magnetic order is undecided, since the lowest states are too close to rank with confidence."]}, "run_times": {"this_property": ["The learned potential PET-OMat, first guess at the structure, which DFT may not use (42 atoms): 14 s on 4 vCPUs (AMD EPYC).", "The learned potential PET-OMat, screening and relaxations of candidate slabs, 4 runs: from 3.2 min (at most 96 atoms, 1 face) to 17 min (at most 200 atoms, 7 faces) on 16 vCPUs, summing to 40 min.", "r²SCAN relaxation in a fixed cell (84 atoms, 6 k-points, spin-polarised, cell with vacuum, 8 steps): 9 s on one H100 GPU.", "r²SCAN relaxation in a fixed cell, 5 runs (6 k-points, spin-polarised, cell with vacuum): from 1.8 min (42 atoms, 7 steps) to 12 min (126 atoms, 7 steps) on 16 vCPUs, summing to 28 min.", "r²SCAN single point, 4 runs (spin-polarised): from 64 s (42 atoms, 18 k-points) to 4.0 min (84 atoms, 6 k-points, cell with vacuum) on 4 vCPUs, summing to 9.8 min.", "r²SCAN single point, 2 runs (spin-polarised, cell with vacuum): 7 s (126 atoms, 6 k-points) and 10 s (84 atoms, 9 k-points) on one H100 GPU.", "r²SCAN single point, 9 runs (spin-polarised): from 37 s (84 atoms, 4 k-points, cell with vacuum) to 16 min (84 atoms, 48 k-points, cell with vacuum) on 16 vCPUs, summing to 38 min.", "r²SCAN single point with band energies, 3 runs (bands at 17 k-points, spin-polarised, cell with vacuum): from 4.4 min (84 atoms, 9 k-points) to 23 min (126 atoms, 6 k-points) on 16 vCPUs, summing to 34 min.", "r²SCAN single point with band energies (42 atoms, 12 k-points, bands at 1 k-point, spin-polarised): 2.6 min on 4 vCPUs (AMD EPYC 7R32).", "HSE06 single point with band energies (42 atoms, 12 k-points, bands at 2 k-points, spin-polarised): 2.0 min on 32 vCPUs (Intel Xeon).", "HSE06 single point, 3 runs (spin-polarised, cell with vacuum): from 3.0 min (42 atoms, 4 k-points) to 5.8 min (84 atoms, 2 k-points) on 16 vCPUs, summing to 14 min.", "Together these used 43 vCPU-hours and 26 s of an H100.", "These runs were for 4 cuts of its faces together."]}}